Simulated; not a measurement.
{"property": "capture of carriers at a defect's level", "host": "diamond", "formula": "C", "space_group": "Fd-3m", "defect": "O on a site of C next to O on a site of C", "symbol": "O_C–O_C", "level": "(-1/-2)", "series": ["Capture at the levels of O_C–O_C in diamond", "Capture at the (-1/-2) level of O_C in diamond, alone and with a neighbouring defect"], "method": "Every value is calculated by DFT, and not measured, in our plane-wave PAW DFT code. Each is under its method's name: the screened hybrid HSE06; DD-r²SCAN, which is r²SCAN with a share of 1/ε∞ = 0.173 of unscreened exact exchange; the middle-range hybrid HISS; or plain r²SCAN, whose gap is too narrow. The cell has 216 sites, on r²SCAN's lattice, with a shifted 2×2×2 k-mesh and smooth cutoffs centred on 510 eV (HSE06 and HISS) and 540 eV (DD-r²SCAN and r²SCAN). Each charge's start came from a search of many sites, shapes and spins in r²SCAN and HSE06, on an earlier build. HSE06 relaxed those starts. To find two states that a downhill path joins, one charge's structure is then given the other charge and relaxed. Each method relaxed both states at those spins, and followed each along the line through the minima, with closed shells kept unpolarised. Lower electronic states were searched for at both minima's structures, and not at the other points. The points take a looser SCF tolerance than the default, which moved a test's energy by under 0.2 meV. Where the carrier leaves its orbital on the defect, the difference of the two curves is extended as a straight line. Levels have Kumagai and Oba's correction (Phys. Rev. B 89, 195205), and count from that method's own band edges. Cross-sections follow Alkauskas, Yan and Van de Walle (Phys. Rev. B 90, 075202), on each method's anharmonic curves. All take HSE06's electron–phonon coupling with the bands within 26 meV of the edge, uncorrected for the cell's charge, and a point charge's Sommerfeld factor at HSE06's harmonic mean mass. That analysis is by our own code. There is no spin–orbit coupling, dispersion term, vibrational entropy or narrowing of the gap by vibrations.", "lab_check": {"result": "This kind missed most of the marks that were set before it was compared with measurements. Only its levels passed. The figures are HSE06's, mostly for Si, Ge and GaN, and no gate oxide or silicon nitride was checked.", "levels": "Passed in HSE06 and DD-r²SCAN, and missed in the other two. 55 of 57 were found, and missed by 0.13 eV on average (10% of the gap), and by up to 0.67. DD-r²SCAN's missed by 0.13, HISS's by 0.18 and r²SCAN's by 0.28. Differences within a host missed by 0.14 eV, which is 90% of their mean size, though those over 0.2 eV had the right sign in 93% of pairs. The only three in oxides (Ga₂O₃ and ZnO) were all about 0.4 eV too shallow (34 to 71% of their depth). HSE06's gaps of GaN and AlN are 8% too narrow, and the other hybrids' 5 to 16% too wide. Oxides' gaps may be further off.", "relaxation_energies": "Missed. 20 were too large by 0.17 eV on average (53% of the measured mean), as an offset and not a factor, and the other hybrids' were larger still. In GaN about 0.07 eV of that comes from how the measured ones are defined. Changes within a host were good to 28%, and those over 0.1 eV had the right sign in 96% of pairs. Ten phonon energies were 37% too low, largely as they leave out the ions beyond the cell.", "light": "Missed. All 16 energies were too low, by 0.45 eV on average (17%; DD-r²SCAN's missed by 12% and HISS's by 11%) and by up to 1.3 in ZnO, though changes over 0.2 eV within a host all had the right sign. Ten widths in GaN were within 11% on average, but their order was unreliable.", "cross_sections": "Missed badly. 30 of 44 got a value. The 16 that release under three times their relaxation energy were off by a median factor of 10, and by up to 10⁵. The other 14 were off by a median factor of about 6,000, and by up to 10¹⁰ or more, nearly all too low, as were all 7 at attractive centres.", "barriers": "Missed. The cross-sections' own had a value for only 11, which missed by 0.02 eV on average, or as much as their size. Of the 16 classical barriers on the curves, 8 were under 0.1 eV, and the rest were 0.12 to 2.3 eV. So a high barrier or a small cross-section here doesn't show that the real capture is slow."}, "known_error": "A random sample, of 69 levels of 25 defects, was repeated in HSE06 in a cell about twice as large, at one k-point. In gaps over 2 eV the levels moved by 0.3% of the gap on average, the relaxation energies by 1.5% of their mean and the barriers by 5% of theirs. In narrower gaps those were 1.3%, 7% and 27%, the last mostly in a few cases. Cross-sections typically moved under twofold, but at worst by over 10⁵ (in Ge). By the later, fuller set of those repeats, about one in nine distances between the minima, and one in seven Huang–Rhys factors, moved by 10% or more. Searching 26 crossings in all coordinates changed their barriers by about 20% of their mean, and lowered 5 by over 0.1 eV. In a small cell, VASP's HSE06 repeated 172 sums of the two relaxation energies to 0.3% of their mean in the wider gaps, and to 0.5% in the narrower. In one more it ended in another electronic state, and was 55% higher. A barrier that rests on an extended curve is rough. Searching 61 defects again, with three times the random moves, found a lower state at 7 of their 183 stable charges (4%).", "definitions": "Q is the mass-weighted distance along the straight line from the higher charge's minimum (x = 0) to the lower's (x = 1). A charge's relaxation energy is its energy at the other's structure above its own minimum. Its phonon energy is from the cell's curvature along Q about that minimum, and its Huang–Rhys factor counts the phonons in its relaxation. A barrier on the curves is the least classical energy at which the two states meet, with the carrier at its band's edge. Tunnelling or a crossing off the line can make a real activation energy far lower, and a repulsive centre's field adds to it. Marcus's is (released − λ)²/4λ, for the mean relaxation energy λ, where the two are within twofold. A capture is inverted if it releases more than the final charge's relaxation energy. Light's energies are vertical ones, between the level and that band's edge. They're given where they lie in the gap and both charges keep the carrier on the defect, and don't show that it glows. A width is at half height, for a Gaussian. It takes one vibration along the line for all those in the cell, and so is narrower than they would give wherever soft and stiff ones both take part. A cross-section is for direct capture by many phonons alone, into one final structure, and is the coefficient over √(3kT/m), with the density-of-states mass. It leaves out capture through excited or hydrogen-like states, other vibrations, Auger capture and light, so a real one can be far larger. The carrier is taken to be in its band, though many oxides trap holes by themselves. A host's atom between the sites, with an empty site beside it, has sometimes just swung aside by about 1 Å, with its bonds whole. A small v is a vacancy.", "notes_with_values_in_HSE06_unless_they_name_another_method": ["Some of these results are doubtful; see the notes after them."], "band_gap_eV": {"HSE06": 5.3, "DD-r²SCAN": 5.59, "HISS": 6.02, "r²SCAN": 4.36}, "level_above_valence_band_eV": {"HSE06": 4.92, "DD-r²SCAN": 5.12, "HISS": 5.43, "r²SCAN": 4.39}, "distance_between_the_minima_u½Å": {"HSE06": 0.67, "DD-r²SCAN": 0.71, "HISS": 0.76, "r²SCAN": 0.49}, "longest_move_of_an_atom_Å": {"HSE06": 0.15, "DD-r²SCAN": 0.15, "HISS": 0.17, "r²SCAN": 0.11}, "states": [{"charge": -1, "net_spin_μB": 1, "structure_in_HSE06": "One O lies 0.40 Å from a 4-fold site of C, with 2 C at 1.38 Å. One O lies 0.47 Å from a 4-fold site of C, with 2 C at 1.36 Å. Those two atoms are 2.07 Å apart.", "relaxation_energy_eV": {"HSE06": 0.17, "DD-r²SCAN": 0.23, "HISS": 0.28, "r²SCAN": 0.1}, "phonon_energy_meV": {"HSE06": 63, "DD-r²SCAN": 65, "HISS": 66, "r²SCAN": 62}, "Huang_Rhys_factor": {"HSE06": 2.7, "DD-r²SCAN": 3.5, "HISS": 4.2, "r²SCAN": 1.6}}, {"charge": -2, "net_spin_μB": 0, "structure_in_HSE06": "One O lies 0.46 Å from a 4-fold site of C, with 2 C at 1.36 Å. One O lies 0.46 Å from a 4-fold site of C, with 2 C at 1.36 Å. Those two atoms are 2.07 Å apart.", "relaxation_energy_eV": {"HSE06": 0.22, "DD-r²SCAN": 0.24, "HISS": 0.27, "r²SCAN": 0.13}, "phonon_energy_meV": {"HSE06": 63, "DD-r²SCAN": 63, "HISS": 63, "r²SCAN": 68}, "Huang_Rhys_factor": {"HSE06": 3.4, "DD-r²SCAN": 3.7, "HISS": 4.4, "r²SCAN": 2.0}}], "electron_capture": {"reaction": "O_C–O_C(-1) + e⁻ → O_C–O_C(-2)", "centre": "repulsive", "energy_released_eV": {"HSE06": 0.38, "DD-r²SCAN": 0.47, "HISS": 0.59, "r²SCAN": -0.04}, "barrier_on_the_curves_eV": {"HSE06": 0.03, "DD-r²SCAN": 0.07, "r²SCAN": 0.05}, "Marcus's_barrier_eV": {"HSE06": 0.05, "DD-r²SCAN": 0.06, "HISS": 0.09, "r²SCAN": 0.05}, "emitted_light_eV": {"HSE06": 0.16, "DD-r²SCAN": 0.23, "HISS": 0.31}, "absorbed_light_that_frees_the_carrier_eV": {"HSE06": 0.55, "DD-r²SCAN": 0.7, "HISS": 0.87, "r²SCAN": 0.07}, "direct_multiphonon_cross_section_at_300_K_cm²": {"HSE06": 4.2e-19, "DD-r²SCAN": 2.7e-19, "HISS": 1.7e-19}, "its_range_among_the_hybrids_in_decades": 0.4, "in_HSE06": {"coupling_eV_per_u½Å": 0.03, "coupling_taken_at": "O_C–O_C(-2)", "Sommerfeld_factor_at_300_K": 0.00065, "coefficient_at_300_K_cm³_per_s": 7.1e-12, "cross_section_cm²": {"150 K": 4.4e-20, "450 K": 1.2e-18}, "its_activation_energy_near_300_K_eV": 0.07}}, "hole_capture": {"reaction": "O_C–O_C(-2) + h⁺ → O_C–O_C(-1)", "centre": "attractive", "energy_released_eV": {"HSE06": 4.92, "DD-r²SCAN": 5.12, "HISS": 5.43, "r²SCAN": 4.39}, "barrier_rests_on_an_extended_curve_in": "DD-r²SCAN, HISS and r²SCAN", "barrier_on_the_curves_eV": {"HSE06": "not found, as the level stops moving", "DD-r²SCAN": "over 2.5", "HISS": "over 2.5", "r²SCAN": "over 2.5"}, "Marcus's_barrier_eV": {"HSE06": "over 2.5", "DD-r²SCAN": "over 2.5", "HISS": "over 2.5", "r²SCAN": "over 2.5"}, "emitted_light_eV": {"HSE06": 4.75, "DD-r²SCAN": 4.89, "HISS": 5.15, "r²SCAN": 4.29}, "its_width_at_0_K_eV": {"HSE06": 0.14, "DD-r²SCAN": 0.25, "HISS": 0.31, "r²SCAN": 0.16}, "absorbed_light_that_frees_the_carrier_eV": {"HSE06": 5.13, "DD-r²SCAN": 5.35, "HISS": 5.71}, "doubts_on_the_cross_section": "An attractive centre often captures much faster through its hydrogen-like states.", "direct_multiphonon_cross_section_at_300_K_cm²": {"DD-r²SCAN": "under 1e-24", "HISS": "under 1e-24", "r²SCAN": "under 1e-24"}, "in_HSE06": {"coupling_eV_per_u½Å": 0.082, "coupling_taken_at": "O_C–O_C(-1)", "Sommerfeld_factor_at_300_K": 32.0}}, "agreement_between_methods": {"the_level_lies": {"in the gap's upper half": "HSE06, DD-r²SCAN and HISS", "outside the gap": "r²SCAN"}, "the_lower_barrier_on_the_curves_is": {"the electron's": "DD-r²SCAN, HISS and r²SCAN"}, "the_electron's_capture_is": {"inverted": "HSE06, DD-r²SCAN and HISS", "not inverted": "r²SCAN"}, "the_hole's_capture_is": {"inverted": "HSE06, DD-r²SCAN, HISS and r²SCAN"}, "range_of_λ_among_the_hybrids_as_percent_of_its_mean": 36}, "atoms_in_HSE06": {"orbital_that_takes_the_carrier": "By Löwdin's projections at x = 0.5 and one k-point, which can make like atoms differ, it has 51% on C5 (mostly p), 10% on C6 (mostly p) and 7% on O1 (mostly p), and 6% on the half of the atoms that is furthest from the defect.", "bonds_and_near_distances_that_change_most_Å_from_-1_to_-2": ["C4–O1 1.380 → 1.355", "C3–O1 1.380 → 1.355", "C8–C5 1.493 → 1.468", "C10–C5 1.476 → 1.455", "C9–C5 1.476 → 1.455", "C7–C11 1.524 → 1.514"], "columns": "atom | place at x = 0, in Å from the defect's middle | move to x = 1, in Å | moments at x = 0 and 1, in μB", "nearest_atoms": ["O1 | 0.41 -0.86 0.41 | -0.10 -0.05 -0.10 | 0.11 0.00", "O2 | -0.41 0.86 -0.41 | -0.03 0.01 -0.03 | 0.02 0.00", "C1 | -1.36 1.44 0.38 | 0.01 0.00 0.00 | 0.00 0.00", "C2 | 0.38 1.44 -1.36 | 0.00 0.00 0.01 | 0.00 0.00", "C3 | 1.25 -1.48 -0.50 | -0.02 -0.01 0.00 | 0.01 0.00", "C4 | -0.50 -1.48 1.25 | 0.00 -0.01 -0.02 | 0.01 0.00", "C5 | 1.42 0.60 1.42 | 0.00 0.00 0.00 | 0.49 0.00", "C6 | -1.53 -0.63 -1.53 | -0.01 -0.01 -0.01 | 0.04 0.00", "C7 | -1.42 -2.30 0.36 | -0.01 -0.02 0.00 | 0.00 0.00", "C8 | 2.17 -0.44 2.17 | -0.01 0.02 -0.01 | 0.03 0.00", "C9 | 2.18 1.35 0.40 | 0.00 -0.01 0.03 | 0.03 0.00", "C10 | 0.40 1.35 2.18 | 0.03 -0.01 0.00 | 0.03 0.00", "C11 | -2.30 -3.16 1.26 | -0.01 -0.01 0.00 | 0.00 0.00"]}, "curves_in_HSE06": {"columns": "x | Q in u½Å | the cell's energy in eV above its own minimum, of O_C–O_C(-1) | of O_C–O_C(-2). Brackets mark a point that the curve leaves out, as one charge's electrons are changing their state there or before it, and a dash one that wasn't obtained.", "points": ["-3.31 | -2.23 | 2.497 | (3.275)", "-2.38 | -1.60 | 1.381 | (2.226)", "-1.59 | -1.07 | 0.610 | (1.382)", "-0.82 | -0.55 | 0.157 | 0.705", "0.00 | 0.00 | 0.000 | 0.216", "0.25 | 0.17 | 0.013 | 0.121", "0.50 | 0.34 | 0.051 | 0.054", "0.75 | 0.51 | 0.108 | 0.013", "1.00 | 0.67 | 0.170 | 0.000", "1.80 | 1.22 | 0.346 | 0.139", "2.67 | 1.80 | (0.781) | 0.602", "3.54 | 2.39 | – | 1.413", "4.42 | 2.97 | – | 2.624"]}, "host_crystal": {"primitive_cell_Å": ["0.0000 1.7799 -1.7799", "-1.7799 -1.7799 0.0000", "0.0000 1.7799 1.7799"], "supercell_matrix": [[-3, 0, 3], [-3, 0, -3], [-3, -6, -3]], "nearest_image_Å": 10.7, "means_over_directions_in_r²SCAN": {"optical_permittivity": 5.78, "static_permittivity": 5.78}, "masses_of_one_band_and_valley_in_HSE06": {"electron": {"density_of_states": 0.48, "harmonic_mean": 0.37}, "hole": {"density_of_states": 0.61, "harmonic_mean": 0.33}}}, "notes_on_the_results": {"notes_with_values_in_HSE06_unless_they_name_another_method": ["In HSE06 the level stops moving along the line before it reaches the valence band. An excited state, which an extended curve may follow, or other motions could still take it there, so this doesn't show that holes are captured slowly.", "In HSE06 the carrier moves to other atoms on the way to the valence band, and the curves follow it. Its first orbital might still reach the band.", "In r²SCAN the level lies outside the gap, so one of the two charges would give up its carrier to a band."]}, "run_times": ["HSE06 relaxation and search for lower electronic states in our DFT code, 3 runs (216 atoms): 30 to 38 s each on one H100.", "HSE06 in our DFT code: both charges' relaxations, the points of both curves, and the searches for lower electronic states (216 atoms): 249 s on one H100.", "HSE06 relaxation of the perfect supercell, and band edges in the primitive cell, in our DFT code (216 atoms): 13 s on one H100.", "HSE06 electron–phonon couplings with the band edges in our DFT code (216 atoms): 183 s on one H100.", "DD-r²SCAN in our DFT code: both charges' relaxations, the points of both curves, and the searches for lower electronic states (216 atoms): 328 s on one H100.", "DD-r²SCAN relaxation of the perfect supercell, and band edges in the primitive cell, in our DFT code (216 atoms): 15 s on one H100.", "HISS in our DFT code: both charges' relaxations, the points of both curves, and the searches for lower electronic states (216 atoms): 294 s on one H100.", "HISS relaxation of the perfect supercell, and band edges in the primitive cell, in our DFT code (216 atoms): 24 s on one H100.", "r²SCAN in our DFT code: both charges' relaxations, the points of both curves, and the searches for lower electronic states (216 atoms): 1,347 s on 32 vCPUs (Intel Xeon 6975P-C).", "r²SCAN relaxation of the perfect supercell, and band edges in the primitive cell, in our DFT code (216 atoms): 38 s on 32 vCPUs (Intel Xeon)."]}